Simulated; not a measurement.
{"property": "capture of carriers at a defect's level", "host": "bixbyite In₂O₃", "formula": "In2O3", "space_group": "Ia-3", "defect": "an interstitial N", "symbol": "N_i", "level": "(+1/0)", "series": ["Capture at the levels of N_i in bixbyite In₂O₃", "Capture at the (+1/0) level of N_i in bixbyite In₂O₃, alone and with a neighbouring defect", "Capture at the (+1/0) level of interstitials in bixbyite In₂O₃", "Capture at the (+1/0) level of interstitial N, in several hosts"], "method": "Every value is calculated by DFT, and not measured, in our plane-wave PAW DFT code. Each is under its method's name: the screened hybrid HSE06; DD-r²SCAN, which is r²SCAN with a share of 1/ε∞ = 0.232 of unscreened exact exchange; the middle-range hybrid HISS; or plain r²SCAN, whose gap is too narrow. The cell has 160 sites, on r²SCAN's lattice, with one mean-value k-point and smooth cutoffs centred on 510 eV (HSE06 and HISS) and 540 eV (DD-r²SCAN and r²SCAN). Each charge's start came from a search of many sites, shapes and spins in r²SCAN and HSE06. HSE06 relaxed those starts. To find two states that a downhill path joins, one charge's structure is then given the other charge and relaxed. Each method relaxed both states at those spins, and followed each along the line through the minima, with closed shells kept unpolarised. Lower electronic states were searched for at both minima's structures, and not at the other points. The points take a looser SCF tolerance than the default, which moved a test's energy by under 0.2 meV. Where the carrier leaves its orbital on the defect, the difference of the two curves is extended as a straight line. Levels have Kumagai and Oba's correction (Phys. Rev. B 89, 195205), and count from that method's own band edges. The ions beyond the cell are added, as a second vibration that a point charge displaces, to the relaxation energies, Huang–Rhys factors, light, barriers and cross-sections. Cross-sections follow Alkauskas, Yan and Van de Walle (Phys. Rev. B 90, 075202), on each method's anharmonic curves. All take HSE06's electron–phonon coupling with the bands within 26 meV of the edge, uncorrected for the cell's charge, and a point charge's Sommerfeld factor at HSE06's harmonic mean mass. That analysis is by our own code. There is no spin–orbit coupling, dispersion term, vibrational entropy or narrowing of the gap by vibrations.", "lab_check": {"result": "This kind missed most of the marks that were set before it was compared with measurements. Only its levels passed. The figures are HSE06's, mostly for Si, Ge and GaN, and no gate oxide or silicon nitride was checked.", "levels": "Passed in HSE06 and DD-r²SCAN, and missed in the other two. 55 of 57 were found, and missed by 0.13 eV on average (10% of the gap), and by up to 0.67. DD-r²SCAN's missed by 0.13, HISS's by 0.18 and r²SCAN's by 0.28. Differences within a host missed by 0.14 eV, which is 90% of their mean size, though those over 0.2 eV had the right sign in 93% of pairs. The only three in oxides (Ga₂O₃ and ZnO) were all about 0.4 eV too shallow (34 to 71% of their depth). HSE06's gaps of GaN and AlN are 8% too narrow, and the other hybrids' 5 to 16% too wide. Oxides' gaps may be further off.", "relaxation_energies": "Missed. 20 were too large by 0.17 eV on average (53% of the measured mean), as an offset and not a factor, and the other hybrids' were larger still. In GaN about 0.07 eV of that comes from how the measured ones are defined. Changes within a host were good to 28%, and those over 0.1 eV had the right sign in 96% of pairs. Ten phonon energies were 37% too low, largely as they leave out the ions beyond the cell.", "light": "Missed. All 16 energies were too low, by 0.45 eV on average (17%; DD-r²SCAN's missed by 12% and HISS's by 11%) and by up to 1.3 in ZnO, though changes over 0.2 eV within a host all had the right sign. Ten widths in GaN were within 11% on average, but their order was unreliable.", "cross_sections": "Missed badly. 30 of 44 got a value. The 16 that release under three times their relaxation energy were off by a median factor of 10, and by up to 10⁵. The other 14 were off by a median factor of about 6,000, and by up to 10¹⁰ or more, nearly all too low, as were all 7 at attractive centres.", "barriers": "Missed. The cross-sections' own had a value for only 11, which missed by 0.02 eV on average, or as much as their size. Of the 16 classical barriers on the curves, 8 were under 0.1 eV, and the rest were 0.12 to 2.3 eV. So a high barrier or a small cross-section here doesn't show that the real capture is slow."}, "known_error": "A random sample, of 69 levels of 25 defects, was repeated in HSE06 in a cell about twice as large, at one k-point. In gaps over 2 eV the levels moved by 0.3% of the gap on average, the relaxation energies by 1.5% of their mean and the barriers by 5% of theirs. In narrower gaps those were 1.3%, 7% and 27%, the last mostly in a few cases. Cross-sections typically moved under twofold, but at worst by over 10⁵ (in Ge). By the later, fuller set of those repeats, about one in nine distances between the minima, and one in seven Huang–Rhys factors, moved by 10% or more. Searching 26 crossings in all coordinates changed their barriers by about 20% of their mean, and lowered 5 by over 0.1 eV. In a small cell, VASP's HSE06 repeated 172 sums of the two relaxation energies to 0.3% of their mean in the wider gaps, and to 0.5% in the narrower. In one more it ended in another electronic state, and was 55% higher. A barrier that rests on an extended curve is rough. Searching 47 defects again, with three times the random moves, found a state that was over 0.1 eV lower at 5 of their 154 stable charges (3%), all in oxides.", "definitions": "Q is the mass-weighted distance along the straight line from the higher charge's minimum (x = 0) to the lower's (x = 1). A charge's relaxation energy is its energy at the other's structure above its own minimum. Its phonon energy is from the cell's curvature along Q about that minimum, and its Huang–Rhys factor counts the phonons in its relaxation. A barrier on the curves is the least classical energy at which the two states meet, with the carrier at its band's edge. Tunnelling or a crossing off the line can make a real activation energy far lower, and a repulsive centre's field adds to it. Marcus's is (released − λ)²/4λ, for the mean relaxation energy λ, where the two are within twofold. A capture is inverted if it releases more than the final charge's relaxation energy. Light's energies are vertical ones, between the level and that band's edge. They're given where they lie in the gap and both charges keep the carrier on the defect, and don't show that it glows. A width is at half height, for a Gaussian. It takes one vibration along the line for all those in the cell, and so is narrower than they would give wherever soft and stiff ones both take part. A cross-section is for direct capture by many phonons alone, into one final structure, and is the coefficient over √(3kT/m), with the density-of-states mass. It leaves out capture through excited or hydrogen-like states, other vibrations, Auger capture and light, so a real one can be far larger. The carrier is taken to be in its band, though many oxides trap holes by themselves. A host's atom between the sites, with an empty site beside it, has sometimes just swung aside by about 1 Å, with its bonds whole. A small v is a vacancy.", "notes_with_values_in_HSE06_unless_they_name_another_method": ["In this host HSE06 traps a hole with no defect, about 0.12 eV from its band's edge. So a defect binds one only by as much as its level is deeper than that."], "band_gap_eV": {"HSE06": 2.6, "DD-r²SCAN": 3.52, "HISS": 3.55, "r²SCAN": 1.67}, "level_above_valence_band_eV": {"HSE06": 2.21, "DD-r²SCAN": 2.75, "HISS": 2.72, "r²SCAN": 1.53}, "distance_between_the_minima_u½Å": {"HSE06": 2.6, "DD-r²SCAN": 2.6, "HISS": 2.68, "r²SCAN": 2.42}, "longest_move_of_an_atom_Å": {"HSE06": 0.12, "DD-r²SCAN": 0.14, "HISS": 0.14, "r²SCAN": 0.11}, "part_of_each_relaxation_energy_from_ions_beyond_the_cell_eV": 0.22, "states": [{"charge": 1, "net_spin_μB": 2, "structure_in_HSE06": "One N lies 0.35 Å from a 4-fold site of O, with 1 O at 1.23 Å and 3 In at 2.25 to 2.42 Å. One O lies between the sites, with 1 N at 1.23 Å, 2 In at 2.19 to 2.36 Å and 3 O at 2.59 to 2.78 Å. Those two atoms are 1.23 Å apart.", "relaxation_energy_eV": {"HSE06": 1.14, "DD-r²SCAN": 1.22, "HISS": 1.3, "r²SCAN": 0.96}, "phonon_energy_meV": {"HSE06": 33, "DD-r²SCAN": 34, "HISS": 34, "r²SCAN": 33}, "Huang_Rhys_factor": {"HSE06": 31.0, "DD-r²SCAN": 32.0, "HISS": 35.0, "r²SCAN": 25.0}}, {"charge": 0, "net_spin_μB": 1, "structure_in_HSE06": "One N lies 0.46 Å from a 4-fold site of O, with 1 O at 1.33 Å and 3 In at 2.13 to 2.41 Å. One O lies between the sites, with 1 N at 1.33 Å and 2 In at 2.07 to 2.34 Å. Those two atoms are 1.33 Å apart.", "relaxation_is_a_rough_one_from_an_extended_curve_in": "HSE06, DD-r²SCAN and r²SCAN", "relaxation_energy_eV": {"HSE06": 1.27, "DD-r²SCAN": 1.36, "HISS": 1.43, "r²SCAN": 1.1}, "phonon_energy_meV": {"HSE06": 38, "DD-r²SCAN": 39, "HISS": 40, "r²SCAN": 37}, "Huang_Rhys_factor": {"HSE06": 31.0, "DD-r²SCAN": 32.0, "HISS": 34.0, "r²SCAN": 27.0}}], "electron_capture": {"reaction": "N_i(+1) + e⁻ → N_i(0)", "centre": "attractive", "energy_released_eV": {"HSE06": 0.4, "DD-r²SCAN": 0.77, "HISS": 0.83, "r²SCAN": 0.14}, "barrier_rests_on_an_extended_curve_in": "r²SCAN", "barrier_on_the_curves_eV": {"DD-r²SCAN": 0.06, "HISS": 0.06}, "Marcus's_barrier_eV": {"HSE06": 0.14, "DD-r²SCAN": 0.05, "HISS": 0.05, "r²SCAN": 0.19}, "absorbed_light_that_frees_the_carrier_eV": {"HSE06": 1.53, "DD-r²SCAN": 1.99, "HISS": 2.13, "r²SCAN": 1.1}, "doubts_on_the_cross_section": "The coupling along the line is very weak, as it is where symmetry forbids it, so other vibrations, or a band just past the edge, may carry the capture. An attractive centre often captures much faster through its hydrogen-like states.", "direct_multiphonon_cross_section_at_300_K_cm²": {"HSE06": 6.2e-19, "DD-r²SCAN": 1.7e-17, "HISS": 1.8e-17, "r²SCAN": 5.1e-20}, "its_range_among_the_hybrids_in_decades": 1.5, "in_HSE06": {"coupling_eV_per_u½Å": 0.002, "coupling_taken_at": "N_i(0)", "Sommerfeld_factor_at_300_K": 7.3, "coefficient_at_300_K_cm³_per_s": 1.6e-11, "cross_section_cm²": {"150 K": 9e-20, "450 K": 1.5e-18}, "its_activation_energy_near_300_K_eV": 0.07}}, "hole_capture": {"reaction": "N_i(0) + h⁺ → N_i(+1)", "centre": "neutral", "energy_released_eV": {"HSE06": 2.21, "DD-r²SCAN": 2.75, "HISS": 2.72, "r²SCAN": 1.53}, "Marcus's_barrier_eV": {"HSE06": 0.21, "DD-r²SCAN": 0.42, "HISS": 0.34, "r²SCAN": 0.06}, "emitted_light_eV": {"HSE06": 1.07, "DD-r²SCAN": 1.53, "HISS": 1.42, "r²SCAN": 0.57}, "its_width_at_0_K_eV": {"HSE06": 0.49, "DD-r²SCAN": 0.51, "HISS": 0.53, "r²SCAN": 0.44}, "direct_multiphonon_cross_section_at_300_K_cm²": {"HSE06": 2.1e-19, "DD-r²SCAN": 3.8e-22, "HISS": 6.4e-21, "r²SCAN": 2e-17}, "its_range_among_the_hybrids_in_decades": 2.7, "in_HSE06": {"coupling_eV_per_u½Å": 0.014, "coupling_taken_at": "N_i(0)", "Sommerfeld_factor_at_300_K": 1.0, "coefficient_at_300_K_cm³_per_s": 1.1e-12, "cross_section_cm²": {"150 K": 5.3e-20, "450 K": 8.2e-19}, "its_activation_energy_near_300_K_eV": 0.08}}, "agreement_between_methods": {"the_level_lies": {"in the gap's upper half": "HSE06, DD-r²SCAN, HISS and r²SCAN"}, "the_lower_barrier_on_the_curves_is": {"the electron's": "HSE06, DD-r²SCAN and HISS", "the hole's": "r²SCAN"}, "the_electron's_capture_is": {"not inverted": "HSE06, DD-r²SCAN, HISS and r²SCAN"}, "the_hole's_capture_is": {"inverted": "HSE06, DD-r²SCAN, HISS and r²SCAN"}, "range_of_λ_among_the_hybrids_as_percent_of_its_mean": 12}, "atoms_in_HSE06": {"orbital_that_takes_the_carrier": "By Löwdin's projections at x = 0.5 and one k-point, which can make like atoms differ, it has 47% on N1 (mostly p) and 26% on O1 (mostly p), and 1% on the half of the atoms that is furthest from the defect.", "bonds_and_near_distances_that_change_most_Å_from_+1_to_0": ["In3–N1 2.332 → 2.129", "In1–O1 2.191 → 2.072", "N1–O1 1.233 → 1.332", "In2–N1 2.250 → 2.158", "In3–O7 2.162 → 2.224", "O5–In1 2.253 → 2.301"], "columns": "atom | place at x = 0, in Å from the defect's middle | move to x = 1, in Å | moments at x = 0 and 1, in μB | Bader charges likewise", "nearest_atoms": ["N1 | -0.30 0.53 -0.08 | -0.10 -0.02 -0.06 | 0.99 0.47 | -0.17 -0.56", "O1 | 0.30 -0.53 0.08 | 0.09 0.00 0.01 | 0.63 0.35 | -0.62 -0.75", "In1 | 1.88 -0.47 1.60 | -0.05 0.01 -0.02 | 0.03 0.01 | 1.97 1.97", "In2 | -0.95 2.00 1.49 | 0.02 -0.10 -0.08 | 0.06 0.03 | 1.96 1.93", "In3 | -1.08 -0.83 -1.81 | 0.02 0.07 0.08 | 0.05 0.01 | 1.97 1.97", "In4 | 1.32 1.92 -1.23 | -0.05 -0.05 0.01 | 0.05 0.05 | 1.95 1.95", "O2 | -1.95 -1.81 -0.10 | -0.02 -0.04 0.04 | 0.01 0.01 | -1.30 -1.31", "O3 | 0.53 -1.91 2.38 | 0.00 -0.03 0.03 | 0.01 0.00 | -1.30 -1.31", "O4 | 0.46 0.48 -2.70 | 0.02 0.03 -0.09 | 0.03 0.02 | -1.30 -1.31", "O5 | 2.71 0.86 -0.01 | 0.04 0.03 -0.02 | 0.01 0.01 | -1.31 -1.31", "O6 | 0.49 3.17 0.38 | 0.02 0.03 -0.02 | 0.04 0.02 | -1.30 -1.31", "O7 | -2.31 0.86 -2.36 | -0.04 0.05 -0.07 | 0.02 0.00 | -1.30 -1.31"]}, "curves_in_HSE06": {"columns": "x | Q in u½Å | the cell's energy in eV above its own minimum, of N_i(+1) | of N_i(0). Brackets mark a point that the curve leaves out, as one charge's electrons are changing their state there or before it, and a dash one that wasn't obtained.", "points": ["-1.85 | -4.81 | 2.556 | (3.378)", "-1.31 | -3.41 | 1.374 | (2.211)", "-0.84 | -2.17 | 0.585 | (1.435)", "-0.39 | -1.02 | 0.135 | (0.995)", "0.00 | 0.00 | 0.000 | (0.863)", "0.25 | 0.65 | 0.056 | 0.606", "0.50 | 1.30 | 0.227 | 0.276", "0.75 | 1.95 | 0.514 | 0.071", "1.00 | 2.60 | 0.913 | 0.000", "1.35 | 3.51 | 1.662 | 0.148", "1.71 | 4.43 | 2.601 | 0.610", "2.06 | 5.36 | (3.652) | 1.410", "2.43 | 6.31 | – | 2.612"]}, "host_crystal": {"primitive_cell_Å": ["5.0785 5.0785 5.0785", "5.0785 -5.0785 -5.0785", "-5.0785 5.0785 -5.0785"], "supercell_matrix": [[-1, 1, 0], [-1, -1, -2], [-1, -2, -1]], "nearest_image_Å": 14.4, "means_over_directions_in_r²SCAN": {"optical_permittivity": 4.31, "static_permittivity": 10.5, "mean_longitudinal_optical_phonon_meV": 70}, "masses_of_one_band_and_valley_in_HSE06": {"electron": {"density_of_states": 0.22, "harmonic_mean": 0.22}, "hole": {"density_of_states": 5.0, "harmonic_mean": 4.4}}}, "run_times": ["HSE06 relaxation and search for lower electronic states in our DFT code, 3 runs (161 atoms): 30 to 60 s each on one H100.", "HSE06 in our DFT code: both charges' relaxations, the points of both curves, and the searches for lower electronic states (161 atoms): 283 s on one H100.", "HSE06 relaxation of the perfect supercell, and band edges in the primitive cell, in our DFT code (160 atoms): 18 s on one H200.", "HSE06 electron–phonon couplings with the band edges in our DFT code (161 atoms): 166 s on one H100.", "DD-r²SCAN in our DFT code: both charges' relaxations, the points of both curves, and the searches for lower electronic states (161 atoms): 387 s on one H100.", "DD-r²SCAN relaxation of the perfect supercell, and band edges in the primitive cell, in our DFT code (160 atoms): 17 s on one H100.", "HISS in our DFT code: both charges' relaxations, the points of both curves, and the searches for lower electronic states (161 atoms): 331 s on one H100.", "HISS relaxation of the perfect supercell, and band edges in the primitive cell, in our DFT code (160 atoms): 38 s on one H200.", "r²SCAN in our DFT code: both charges' relaxations, the points of both curves, and the searches for lower electronic states (161 atoms): 1,471 s on 32 vCPUs (AMD EPYC 9755).", "r²SCAN relaxation of the perfect supercell, and band edges in the primitive cell, in our DFT code (160 atoms): 28 s on 32 vCPUs (AMD EPYC)."]}